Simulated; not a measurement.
{"formula": "K2SeCl8", "space_group": "C2/m", "property": "effective masses", "method": {"name": "r²SCAN+rVV10 without spin–orbit coupling or phonons, as the bare bands' conductivity masses, averaged over each edge's carriers at 300 K", "program": "The DFT code and BoltzTraP2 26.3.1", "known_error": "We have no test on bands as narrow as its holes', whose masses depend strongly on the functional, and whose real carriers often hop as small polarons, while in our tests the electrons' masses of 12 semiconductors were 8% off HSE06's."}, "notes": ["A carrier's mass is the harmonic mean over directions.", "The distance to the next band is the least at one k-point, among the states within 0.1 eV of the edge.", "Coordinates of k are in the reciprocal axes of the conventional cell.", "The remaining notes are on the crystal's structure and ground state.", "The gap of a halide in r²SCAN+rVV10 is typically 25 to 35% too narrow, by our tests."], "structure": {"cell": {"a": 12.658, "b": 6.894, "c": 8.008, "beta": 115.35}, "sites": [["K", "4i", 0.2602, 0, 0.7544], ["Se", "2a", 0, 0, 0], ["Cl", "4i", 0.1613, 0, 0.3104], ["Cl", "4i", 0.4116, 0, 0.4563], ["Cl", "8j", 0.0935, 0.2442, 0.8987]], "relaxed_in": "r²SCAN+rVV10", "starting_structure": "a calculated one from the Alexandria database"}, "values": {"electron_mass_mₑ": 0.73, "electron_masses_by_direction_mₑ": {"at 12° from the normal to the bc plane": 0.25, "along b": 16, "at 12° from c": 19}, "electron_density_of_states_mass_mₑ": 3.1, "effective_density_of_conduction_states_at_300_K_per_cm3": 1.4e+20, "conduction_bottom_at": "zone-boundary point k = (1, 0, 0)", "distance_to_the_next_conduction_band_eV": 0.98, "hole_mass_mₑ": 3.1, "hole_masses_by_direction_mₑ": {"at 19° from the normal to the bc plane": 2.2, "along b": 2.4, "at 19° from c": 10}, "hole_density_of_states_mass_mₑ": 5.7, "effective_density_of_valence_states_at_300_K_per_cm3": 3.4e+20, "valence_top_at": "zone-boundary point k = (0.5, 0.5, −0.5)", "distance_to_the_next_valence_band_eV": 0.18}, "ground_state": {"method": "r²SCAN+rVV10", "program": "dft", "energy_above_hull_meV_per_atom": 61, "magnetic_order": "none"}, "run_times": {"this_property": ["r²SCAN+rVV10 single point with band energies, 6 runs (11 atoms, 30 k-points): from 8 s (bands at 55 k-points) to 25 s (bands at 260 k-points) on 16 vCPUs, summing to 95 s.", "BoltzTraP2, band interpolation and Boltzmann transport (11 atoms, 4 bands, 759 irreducible k-points): 28 s on 4 vCPUs (AMD EPYC).", "Together these used 27 vCPU-minutes."]}}